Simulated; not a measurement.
{"formula": "InAl2As3", "space_group": "Cc", "property": "dielectric response", "method": {"name": "r²SCAN perturbation theory for the field, and r²SCAN+rVV10 finite displacements for the vibrations, at 0 K", "program": "dft", "known_error": "In our tests against measurements, in r²SCAN, electronic permittivities of main-group and closed-shell compounds were typically 4% too high (65 crystals), and static ones under 20 were 4% off (85, mostly measured at room temperature)."}, "notes": ["The indices and the reflectance, at normal incidence, hold well below the gap and above the vibrations, and the polarisability is by Clausius and Mossotti's relation. A single permittivity is a mean over directions, and the single index and the reflectance follow from the mean electronic permittivity. The principal indices are listed lowest first, and the birefringence is their spread.", "Tensors have x along a and y in the plane of a and b, and a Born tensor is that of the atom at its site's listed position, with a row for each direction of the field. An element's sites are numbered in the structure's order.", "The listed frequencies are harmonic, at Γ and transverse, with each degenerate set given once. Stability away from Γ wasn't calculated.", "The static permittivity is for a cell that keeps its shape, so it leaves out any part from a piezoelectric strain.", "The remaining notes are on the crystal's structure and ground state.", "The gap in r²SCAN+rVV10 is typically 20 to 30% too narrow, by our tests."], "values": {"static_permittivity": 11.5, "electronic_permittivity": 9.2, "ionic_permittivity": 2.32, "refractive_index": 3.03, "principal_refractive_indices": [3.02, 3.035, 3.045], "birefringence": 0.025, "reflectance_below_the_gap": 0.254, "electronic_polarisability_Å3_per_formula_unit": 25.5, "static_permittivity_tensor": [[11.5, 0, 0.1], [0, 11.5, 0], [0.1, 0, 11.5]], "electronic_permittivity_tensor": [[9.21, 0, 0.07], [0, 9.21, 0], [0.07, 0, 9.18]], "born_charges_e": [{"site": "In", "mean": 2.47, "tensor": [[2.45, -0.02, 0.02], [-0.03, 2.49, -0.12], [-0.01, 0.14, 2.46]]}, {"site": "Al1", "mean": 2.2, "tensor": [[2.19, 0.17, 0.03], [-0.25, 2.21, -0.15], [0.02, 0.21, 2.2]]}, {"site": "Al2", "mean": 2.19, "tensor": [[2.22, 0.21, -0.03], [-0.21, 2.16, -0.04], [0, 0.04, 2.17]]}, {"site": "As1", "mean": -2.29, "tensor": [[-2.14, 0.01, 0.11], [0.02, -2.38, 0], [0.05, 0.01, -2.34]]}, {"site": "As2", "mean": -2.27, "tensor": [[-2.3, 0.14, -0.05], [0.16, -2.18, -0.05], [-0.03, -0.06, -2.33]]}, {"site": "As3", "mean": -2.3, "tensor": [[-2.42, 0.13, -0.07], [0.14, -2.31, -0.11], [-0.04, -0.08, -2.16]]}], "infrared_active_frequencies_cm-1": [57, 59, 74, 80, 92, 101, 110, 116, 128, 130, 182, 186, 196, 196, 197, 207, 214, 215, 216, 221, 222, 327, 332, 333, 334, 338, 347, 348, 351, 351, 354, 359, 363], "permittivity_that_each_adds": [0.0, 0.0, 0.0, 0.08, 0.06, 0.03, 0.06, 0.01, 0.03, 0.0, 0.02, 0.0, 0.01, 0.02, 0.01, 0.1, 0.09, 0.06, 0.09, 0.02, 0.17, 0.01, 0.02, 0.02, 0.0, 0.0, 0.1, 0.03, 0.26, 0.22, 0.43, 0.34, 0.01], "other_optical_frequencies_cm-1": [], "highest_polar_longitudinal_frequency_cm-1": 384}, "structure": {"cell": {"a": 7.094, "b": 12.305, "c": 7.089, "beta": 109.35}, "sites": [["In", "4a", 0, 0.0863, 0], ["Al", "4a", 0.0007, 0.2534, 0.5007], ["Al", "4a", 0.0005, 0.4172, 1.0001], ["As", "4a", 0.1076, 0.4178, 0.3676], ["As", "4a", 0.1329, 0.2605, 0.8694], ["As", "4a", 0.1367, 0.0926, 0.3902]], "relaxed_in": "r²SCAN+rVV10", "starting_structure": "a calculated one from the Alexandria database"}, "ground_state": {"method": "r²SCAN+rVV10", "program": "dft", "energy_above_hull_meV_per_atom": 3, "magnetic_order": "none"}, "notes_on_the_results": {"notes": ["Of the 2.32 that the ions add to the mean permittivity, 0.43 comes from the vibration at 354 cm⁻¹ (kinetic energy 78% Al and 22% As), 0.34 from that at 359 cm⁻¹ (73% Al and 27% As) and 0.26 from that at 351 cm⁻¹ (80% Al and 20% As). The lowest vibration that adds 0.1 or more is at 207 cm⁻¹ (59% As and 37% In), and adds 0.10. The polar vibrations' mean frequency, weighted by what each adds and taken over inverse squares, is 230 cm⁻¹. That leaves out those under 92 cm⁻¹, which together add only 0.08.", "The lowest optical vibration's kinetic energy is 51% In and 43% As, and the highest one's 85% Al and 15% As."]}, "run_times": {"this_property": ["r²SCAN+rVV10 finite-difference Γ-point phonons with their ground state (12 atoms, 60 k-points): 21 min on 16 vCPUs (Intel Xeon).", "r²SCAN DFPT permittivity and Born charges with their ground state, 2 runs (12 atoms): 2.9 min (60 k-points, 144-point k-mesh for the field's response in a reduced basis) and 11 min (6×6×6 k-mesh, 10×10×10 k-mesh for the field's response in a reduced basis) on 16 vCPUs (AMD EPYC).", "Together these used 9.2 vCPU-hours."]}}